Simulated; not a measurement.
{"material": "amorphous Hf₆₁Si₂₃Al₁₆ oxide", "family": "amorphous high-κ oxides", "design": {"base": "Hf", "second": "Al", "second_percent": 16, "third": "Si", "third_percent": 23, "fourth": null, "fourth_percent": 0, "nitrogen": 0}, "nominal_atomic_percent": {"Al": 5.48, "Hf": 20.89, "O": 65.75, "Si": 7.88}, "method": "One cell of this glass, which learned potentials quenched from the melt and DFT then relaxed. One cell's values scatter about the glass's. Springs kept the hot anions from pairing. So fast a quench leaves more disorder than a real glass has, and the composition may really crystallise or unmix. VASP then calculated the cells in r²SCAN+rVV10 at one k-point, without spin. A cell counts as relaxed if no force is over 0.15 eV/Å. A learned potential proposes how the ions follow a strain or a field, and directions in which it slides are pinned. That can leave one cell's modulus a fifth too high. The moduli are Voigt's averages, an upper bound. Neighbours are counted within 1.32 times the cation's usual distance to its three nearest anions, and their means are over the cations. The mean bond length averages each kind of bond's median. The formation energy is from the elements' crystals and molecules, whose runs had their own cutoff and k-meshes, with no correction. The electrons' responses are plain r²SCAN's. The spectrum is of independent electrons on a finer mesh, with the empty bands raised by HSE06's shift. Tauc's line is fitted where α is 30,000 to 200,000 per cm, and no gap is given where it ends well below the cells' lowest transitions. The index is at 633 nm, from ε∞ in a finite field, with that spectrum's dispersion.", "check_against_measurements": {"summary": "Against measurements on dense films and bulk glasses of oxides and oxynitrides, this method's mean error, and its root-mean-square error in a change, were: density 1% low and 5% (45 cases); Young's modulus 18% low and 21% (29 cases); index 1% high and 3% (34 cases); dielectric constant κ 3% low and 37% (76 cases); Tauc gap 13% low and 23% (31 cases, and 1 with no value). Over amorphous materials of all sorts, they were 1% high and 2% for 50 bond lengths, and 1% high and 13% for 53 coordination numbers. No formation energy or thermal conductivity was compared.", "properties": {"density": {"bar": "met", "least_change_taken_as_resolved": "12%"}, "Young's modulus": {"bar": "missed, with an error in a change of 21% (23% among films), against a bar of 11% and 64% for predicting no change", "least_change_taken_as_resolved": "26%"}, "refractive index": {"bar": "missed, with an error in a change of 4.1% among films, against a bar of 3.5% and 19% for predicting no change", "least_change_taken_as_resolved": "7%"}, "dielectric constant κ": {"bar": "missed, with an error in a change of 37% (45% among films), against a bar of 15% and 90% for predicting no change", "least_change_taken_as_resolved": "57%"}, "Tauc gap": {"bar": "missed, with an error in a change of 23%, against a bar of 9% and 39% for predicting no change", "least_change_taken_as_resolved": "26%"}, "mean bond length": {"bar": "missed, with an error in a change of 2.7% among films, against a bar of 2% and 22% for predicting no change", "least_change_taken_as_resolved": "4%"}, "mean coordination number": {"bar": "missed, with an error in a change of 13% (15% among films), against a bar of 10% and 69% for predicting no change", "least_change_taken_as_resolved": "17%"}}}, "atoms_in_the_cell": {"Al": 6, "Hf": 21, "O": 67, "Si": 8}, "density_g_per_cm3": 6.956, "youngs_modulus_gpa": 125.18, "mean_coordination": 5.429, "mean_bond_length_angstrom": 1.975, "formation_energy_ev_per_atom": -3.483, "static_dielectric_constant": 12.096, "refractive_index": 1.901, "tauc_gap_ev": 5.829, "bulk_modulus_gpa": 109.822, "shear_modulus_gpa": 47.778, "electronic_dielectric_constant": 3.53, "hse06_gap_between_levels_at_gamma_ev": 5.493, "failures": [], "structure_from_the_learned_potential": {"cubic_cell_side_angstrom": 10.767, "positions_angstrom": {"Al": [[4.557, 4.325, 6.866], [6.554, 3.147, 5.217], [4.573, 1.803, 0.925], [0.537, 2.286, 2.913], [0.629, 0.424, 6.881], [2.952, 4.384, 1.87]], "Hf": [[0.724, 9.6, 2.182], [1.875, 3.095, 8.048], [7.917, 4.814, 9.226], [9.354, 7.204, 1.207], [8.02, 2.443, 0.72], [10.51, 6.467, 4.355], [8.676, 0.695, 4.008], [2.435, 8.359, 5.38], [0.431, 4.081, 0.238], [4.178, 4.935, 10.141], [6.929, 8.218, 3.945], [9.18, 9.717, 9.262], [7.006, 10.155, 1.215], [8.356, 6.727, 6.688], [6.976, 1.876, 7.979], [9.504, 3.315, 6.012], [2.649, 0.523, 4.189], [3.846, 7.934, 1.578], [6.181, 7.55, 10.116], [4.662, 5.906, 3.936], [1.586, 9.178, 9.725]], "O": [[9.271, 0.85, 10.139], [6.287, 10.207, 3.171], [8.278, 0.827, 2.016], [2.12, 8.609, 0.849], [4.497, 6.002, 7.404], [8.657, 7.35, 4.729], [7.929, 1.968, 5.858], [1.3, 3.676, 2.065], [10.134, 8.744, 0.024], [10.336, 2.191, 1.235], [8.662, 3.339, 7.828], [0.306, 10.281, 8.419], [7.483, 9.327, 10.196], [6.7, 6.087, 3.204], [4.211, 1.087, 2.558], [5.345, 0.774, 8.47], [3.772, 5.996, 2.069], [9.969, 10.157, 3.3], [9.243, 5.599, 2.658], [4.335, 3.563, 0.981], [3.742, 3.835, 8.555], [4.492, 0.364, 4.932], [2.67, 1.279, 7.95], [6.222, 1.207, 0.725], [7.179, 5.46, 7.479], [7.425, 3.791, 1.991], [3.595, 1.256, 10.407], [0.859, 10.732, 0.281], [0.865, 4.754, 4.549], [9.201, 3.956, 10.616], [3.952, 8.469, 6.636], [6.074, 5.417, 9.891], [0.807, 4.746, 8.803], [1.141, 7.469, 8.797], [6.412, 1.931, 3.902], [9.886, 0.039, 5.956], [7.02, 2.915, 9.724], [0.819, 2.379, 9.826], [9.918, 2.278, 4.048], [3.363, 4.18, 3.621], [6.232, 7.343, 5.752], [0.627, 7.681, 5.605], [10.715, 6.105, 10.766], [2.327, 4.873, 0.198], [1.785, 2.364, 4.402], [4.966, 7.931, 3.348], [7.972, 6.658, 10.634], [5.338, 4.508, 5.186], [1.372, 0.74, 2.627], [9.458, 6.278, 8.48], [8.055, 0.11, 7.823], [0.102, 7.63, 2.64], [2.806, 3.887, 6.266], [8.902, 8.664, 7.39], [1.809, 10.452, 5.796], [9.675, 5.353, 6.007], [7.935, 8.454, 2.125], [5.75, 2.945, 6.863], [0.399, 2.262, 6.855], [7.661, 9.878, 5.216], [2.413, 9.277, 3.468], [4.211, 6.997, 10.501], [5.399, 8.927, 0.798], [6.058, 7.987, 8.236], [3.077, 6.596, 4.824], [7.928, 4.151, 4.553], [3.286, 9.812, 9.085]], "Si": [[2.211, 3.912, 4.737], [5.126, 7.435, 7.014], [3.819, 0.593, 8.949], [7.819, 4.897, 3.102], [10.761, 1.26, 10.698], [0.182, 6.23, 9.115], [5.396, 0.726, 3.661], [8.592, 10.03, 6.525]]}}, "structure_relaxed_by_dft": {"cubic_cell_side_angstrom": 10.752, "positions_angstrom": {"Al": [[4.55, 4.314, 6.861], [6.546, 3.14, 5.219], [4.567, 1.809, 0.912], [0.54, 2.28, 2.904], [0.645, 0.435, 6.875], [2.951, 4.386, 1.852]], "Hf": [[0.708, 9.576, 2.16], [1.877, 3.093, 8.035], [7.895, 4.812, 9.222], [9.341, 7.186, 1.218], [8.004, 2.432, 0.709], [10.491, 6.459, 4.357], [8.659, 0.696, 4.01], [2.433, 8.352, 5.372], [0.426, 4.081, 0.236], [4.16, 4.962, 10.103], [6.919, 8.215, 3.941], [9.18, 9.695, 9.257], [7.011, 10.14, 1.213], [8.312, 6.712, 6.679], [6.979, 1.871, 7.965], [9.5, 3.317, 6.006], [2.644, 0.511, 4.162], [3.831, 7.943, 1.583], [6.175, 7.557, 10.118], [4.655, 5.896, 3.922], [1.597, 9.171, 9.711]], "O": [[9.246, 0.852, 10.131], [6.287, 10.193, 3.169], [8.27, 0.83, 2.016], [2.107, 8.601, 0.842], [4.489, 5.987, 7.434], [8.641, 7.338, 4.727], [7.922, 1.964, 5.856], [1.305, 3.675, 2.06], [10.127, 8.753, 0.074], [10.326, 2.194, 1.23], [8.668, 3.324, 7.827], [0.311, 10.28, 8.415], [7.479, 9.31, 10.183], [6.687, 6.073, 3.197], [4.206, 1.085, 2.546], [5.346, 0.772, 8.451], [3.741, 6.003, 2.063], [9.939, 10.132, 3.29], [9.234, 5.579, 2.656], [4.325, 3.567, 0.962], [3.741, 3.813, 8.542], [4.483, 0.356, 4.929], [2.654, 1.265, 7.932], [6.213, 1.204, 0.718], [7.154, 5.411, 7.463], [7.406, 3.781, 1.985], [3.582, 1.245, 10.39], [0.864, 10.725, 0.269], [0.862, 4.745, 4.55], [9.181, 3.952, 10.609], [3.943, 8.458, 6.645], [6.065, 5.425, 9.911], [0.801, 4.739, 8.783], [1.118, 7.473, 8.778], [6.409, 1.925, 3.902], [9.88, 0.044, 5.953], [7.001, 2.917, 9.704], [0.815, 2.382, 9.799], [9.91, 2.271, 4.04], [3.367, 4.175, 3.606], [6.215, 7.318, 5.745], [0.628, 7.667, 5.602], [10.692, 6.101, 10.745], [2.317, 4.883, 0.186], [1.799, 2.355, 4.379], [4.962, 7.922, 3.346], [7.97, 6.658, 10.613], [5.336, 4.505, 5.184], [1.351, 0.726, 2.617], [9.424, 6.268, 8.464], [8.061, 0.11, 7.827], [0.106, 7.609, 2.64], [2.811, 3.883, 6.251], [8.895, 8.645, 7.387], [1.808, 10.432, 5.777], [9.652, 5.348, 6.003], [7.918, 8.429, 2.122], [5.741, 2.934, 6.853], [0.413, 2.266, 6.828], [7.647, 9.863, 5.223], [2.426, 9.249, 3.446], [4.2, 7.016, 10.484], [5.393, 8.933, 0.814], [6.083, 7.963, 8.221], [3.08, 6.582, 4.831], [7.919, 4.142, 4.552], [3.301, 9.785, 9.066]], "Si": [[2.214, 3.904, 4.727], [5.118, 7.421, 7.017], [3.817, 0.587, 8.926], [7.805, 4.882, 3.097], [10.745, 1.264, 10.673], [0.168, 6.222, 9.091], [5.388, 0.724, 3.658], [8.588, 10.013, 6.526]]}}, "run_times": ["melt and quench on the learned potential PET-MAD-S 1.6 (with VASP's single points, to correct its pressure), 6 runs (97 to 102 atoms): 4,662 to 8,701 s each on 4 vCPUs (AMD EPYC).", "r²SCAN+rVV10 relaxation in VASP, 6 runs (97 to 102 atoms): 308 to 399 s each on 16 vCPUs (AMD EPYC, Intel Xeon).", "r²SCAN response to a field in VASP, 4 runs (97 to 102 atoms): 867 to 1,455 s each on 16 vCPUs (AMD EPYC, Intel Xeon).", "r²SCAN+rVV10 force constants in VASP, 4 runs (97 to 102 atoms): 561 to 931 s each on 16 vCPUs (AMD EPYC, Intel Xeon).", "r²SCAN+rVV10 elastic constants in VASP, 6 runs (97 to 102 atoms): 855 to 1,695 s each on 16 vCPUs (AMD EPYC, Intel Xeon).", "HSE06 levels in VASP, 4 runs (97 to 102 atoms): 185 to 230 s each on 16 vCPUs (AMD EPYC, Intel Xeon).", "r²SCAN optical spectrum in VASP, 4 runs (97 to 102 atoms): 622 to 1,035 s each on 16 vCPUs (AMD EPYC, Intel Xeon)."]}